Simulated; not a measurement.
{"what": "The passage of one Li atom through monolayer 1H-MoS₂ with no defect.", "series": ["Metals through monolayer 1H-MoS₂ with no defect (the metal changes)", "Li through monolayer 1H-MoS₂ with no defect, under biaxial tension (the strain changes)", "Li through openings in monolayer 1H-MoS₂ (the opening changes)", "Li through sheets with no defect (the sheet changes)"], "method": "Plane-wave PAW DFT in our DFT code, with a smooth cutoff about 450 eV, Gaussian smearing of 0.01 eV, a dipole correction and a search for lower electronic states at each minimum and top. Structures, and every value that names no other method, are from r²SCAN+rVV10 on Γ alone, at its own lattice constant. The values of HSE06+rVV10, rev-vdW-DF2, RPBE are single points at those structures, and not their own minima or saddles. HSE06's rVV10 has our DFT code's own fitted damping. RPBE has no dispersion. Each value under energies includes the change that r²SCAN+rVV10 gave on a Γ-centred 3×3 k-mesh. The periodic cell is neutral, with one guest, and the sheet free-standing, with no substrate, metal film or field. Energies are static, with no zero-point or thermal terms, and with collinear spin and no spin–orbit coupling.", "search": "The learned potential PET-MAD-S 1.6 proposed the structures: it dropped the atom on up to ten spots of each face (or of one, where they're alike) and put it at 16 random places in the sheet, all within 2.4 Å of the cell's middle, and relaxed 6 ways through, of which 1 had its minima relaxed in DFT. The minima and tops given here were then relaxed in r²SCAN+rVV10, with every atom free and the cell fixed, the tops by a climbing elastic band. The atom was also dropped on any of the usual sites that those lacked in r²SCAN+rVV10 itself. The path is the lowest over all those hops, which may be joined through copies by symmetry. Hops that looked far lower than the highest weren't climbed. No path was tried on which the atom stays behind in place of one of the sheet's, so a lower route may exist. The landings and the path were chosen on the coarser k-mesh. In choosing the deepest minimum, one more within 0.15 eV of the lowest was also compared on the finer one.", "lab_check": "The barriers are unchecked, as we found no measured one for a metal's passage through a known opening. Against related measurements, mostly on supported sheets or bulk crystals, r²SCAN+rVV10 missed two of our marks. Taking a top under the free atom's energy plus 0.3 eV as passable, it gave 4 of 5 reported outcomes (3 of them inferred with DFT's help), but not the only one that was blocked, Au at bilayer silica. For K on graphene it gave a binding 46% (0.46 eV) stronger, and a height just over 7% lower, than those on graphite, against marks of 25% and 7%. It met our marks on 6 bond lengths in graphene's holes (1.2% off on average; 4 are EXAFS fits of N-doped carbon powders) and on adatoms' sites and magnetism (5 of 6 right, but not Co's site).", "known_errors": "The search can miss a lower path or minimum. A second one, with other random starts and twice the effort, moved 5 of 58 random cases' barriers by over 0.1 eV: one down by 0.4 eV (53%), and four up by 8 to 14%. Another learned potential led DFT to a barrier over 0.1 eV lower in 2 of 27 (by 4 to 5%), and to such a deeper minimum in 1 of 28 (by 7% of its binding). Cells about twice as large moved 10 barriers by 0.05 eV on average (1.5% of their mean, but 45% of the smallest), and their binding energies by up to 7%, though the cases that depend most on the k-mesh weren't among them. In 4 cases VASP, on the same structures, differed by up to 0.02 eV in the barrier (at most 8%) and up to 0.13 eV in the binding energy (29% of that one).", "definitions": "A minimum counts if the guest has pulled none of the sheet's atoms from its place, or else only where no other was found. A landing is the lowest such one that an atom dropped from that side relaxed into, which can lie within the sheet, or at which the proposed paths stopped at over 2.1 Å from the middle on that side, if the way from there has the same top. A barrier is the path's top over that landing, so it leaves out the energy to get away again afterwards. The binding energy is the free atom's and the empty sheet's, less that of the deepest minimum that counts, which needn't lie on the path. A height is over the sheet's middle plane, as that lies about the atom. The solid metal is bcc Li.", "empty_sheet": {"cell": "Mo27S54", "unstrained_lattice_constant_A": 3.172, "faces_are_alike": true, "widest_straight_channel_radius_to_the_nuclei_A": 1.83, "cell_moment_muB": {"r²SCAN+rVV10": 0.0, "HSE06+rVV10": 0.0, "rev-vdW-DF2": 0.0, "RPBE": 0.0}, "highest_filled_and_lowest_empty_level_from_the_upper_vacuum_eV": {"r²SCAN+rVV10": [-6.17, -4.39], "HSE06+rVV10": [-6.45, -4.27]}}, "free_atom_moment_muB": {"r²SCAN+rVV10": 1.0, "HSE06+rVV10": 1.0, "rev-vdW-DF2": 1.0, "RPBE": 1.0}, "energies": {"barrier_from_above_eV": {"r²SCAN+rVV10": 4.26, "HSE06+rVV10": 3.94, "rev-vdW-DF2": 4.39, "RPBE": 4.32}, "binding_energy_eV": {"r²SCAN+rVV10": 1.9, "HSE06+rVV10": 1.93, "rev-vdW-DF2": 1.72, "RPBE": 1.41}, "top_over_the_free_atom_eV": {"r²SCAN+rVV10": 2.36, "HSE06+rVV10": 2.01, "rev-vdW-DF2": 2.67, "RPBE": 2.91}, "deepest_minimum_over_the_solid_metal_eV": {"r²SCAN+rVV10": -0.28}, "top_over_the_solid_metal_eV": {"r²SCAN+rVV10": 3.98}}, "agreement": {"barrier_from_above": "The 4 functionals span 0.45 eV (11% of r²SCAN+rVV10's value), and agree on the sign.", "binding_energy": "The 4 functionals span 0.52 eV (27% of r²SCAN+rVV10's value), and agree on the sign.", "top_over_the_free_atom": "The 4 functionals span 0.90 eV (38% of r²SCAN+rVV10's value), and agree on the sign."}, "rates": {"about": "log₁₀ of the passages a second of an atom at the upper landing, by Arrhenius's law with an assumed, and not calculated, attempt frequency of 10¹³ per second. It leaves out getting away on the far side, and the atom's leaving by easier ways.", "at_100_C": {"r²SCAN+rVV10": -44.5, "HSE06+rVV10": -40.2, "rev-vdW-DF2": -46.3, "RPBE": -45.3, "spread_in_decades": 6.1}, "at_400_C": {"r²SCAN+rVV10": -18.9, "HSE06+rVV10": -16.5, "rev-vdW-DF2": -19.9, "RPBE": -19.3, "spread_in_decades": 3.4}}, "landing_from_above": {"height_A": 3.04, "nearest_neighbours_A": {"S": [2.39, 2.39, 2.39], "Mo": [3.04]}, "guest_hirshfeld_moment_muB": 0.0, "guest_bader_charge_e": 0.91, "largest_move_of_a_sheet_atom_A": 0.03, "cell_moment_muB": {"r²SCAN+rVV10": 1.0, "HSE06+rVV10": 1.0, "rev-vdW-DF2": 1.0, "RPBE": 1.0}, "about_the_moments": "On the finer k-mesh r²SCAN+rVV10 gives the cell 0.56 μB, so these moments, and the splitting of any levels, come partly from the coarser one.", "highest_filled_and_lowest_empty_level_from_the_upper_vacuum_eV": {"r²SCAN+rVV10": [-3.99, -3.91], "HSE06+rVV10": [-4.09, -3.8]}}, "top_of_the_path": {"height_A": 0.0, "nearest_neighbours_A": {"Mo": [2.16, 2.16, 2.18], "S": [2.33, 2.33, 2.37, 2.38, 2.38, 2.38]}, "guest_hirshfeld_moment_muB": 0.03, "guest_bader_charge_e": 0.8, "largest_move_of_a_sheet_atom_A": 0.34, "cell_moment_muB": {"r²SCAN+rVV10": 1.0, "HSE06+rVV10": 3.0, "rev-vdW-DF2": 1.0, "RPBE": 1.0}, "highest_filled_and_lowest_empty_level_from_the_upper_vacuum_eV": {"r²SCAN+rVV10": [-5.97, -4.95], "HSE06+rVV10": [-6.41, -4.83]}, "energy_of_bending_the_sheet_alone_eV": 2.78}, "path": {"about": "From above to below, in r²SCAN+rVV10, without the finer mesh. Energies count from the landing from above, and the images' include the smearing's entropy.", "steps": [{"minimum_eV": 0.0, "height_A": 3.04, "nearest_neighbours_A": {"S": [2.39, 2.39, 2.39], "Mo": [3.04]}}, {"hop": "not climbed, as it looked far lower than the highest"}, {"minimum_eV": 0.13, "height_A": 3.1, "nearest_neighbours_A": {"S": [2.41, 2.41, 2.41]}}, {"hop": "climbed", "top_eV": 4.35, "images_height_A": [3.1, 2.32, 1.53, 0.73, 0.0, -0.73, -1.52, -2.32, -3.1], "images_eV": [0.13, 0.76, 2.39, 4.0, 4.35, 4.0, 2.4, 0.76, 0.13], "images_cell_moment_muB": [1.0, 1.0, 1.0, 1.0, 1.0, 1.0, 1.0, 1.0, 1.0]}, {"minimum_eV": 0.13, "height_A": -3.1, "nearest_neighbours_A": {"S": [2.41, 2.41, 2.41]}}, {"hop": "not climbed, as it looked far lower than the highest"}, {"minimum_eV": 0.0, "height_A": -3.04, "nearest_neighbours_A": {"S": [2.39, 2.39, 2.39], "Mo": [3.04]}}]}, "structures": {"about": "Cartesian positions in Å, from r²SCAN+rVV10, of the guest and of 24 of the sheet's atoms about its way.", "cell": [[14.276, 8.242, 0.0], [-14.276, 8.242, 0.0], [0.0, 0.0, 17.0]], "empty": ["Mo 4.76 -0.92 0.00", "Mo 3.17 1.83 0.00", "S 4.76 0.92 1.56", "S 4.76 0.92 -1.56", "Mo 0.00 1.83 0.00", "S 1.59 0.92 1.56", "S 1.59 0.92 -1.56", "S 0.00 3.66 1.56", "S 0.00 3.66 -1.56", "Mo 1.59 4.58 0.00", "S 3.17 3.66 1.56", "S 3.17 3.66 -1.56", "Mo 0.00 -3.66 0.00", "Mo -1.59 -0.92 0.00", "S 0.00 -1.83 1.56", "S 0.00 -1.83 -1.56", "Mo 1.59 -0.92 0.00", "S 3.17 -1.83 1.56", "S 3.17 -1.83 -1.56", "S -3.17 -1.83 1.56", "S -3.17 -1.83 -1.56", "Mo -3.17 1.83 0.00", "S -1.59 0.92 1.56", "S -1.59 0.92 -1.56"], "landing_from_above": ["Li 1.59 -0.92 3.05", "Mo 4.77 -0.90 0.01", "Mo 3.19 1.84 0.01", "S 4.77 0.93 1.56", "S 4.76 0.92 -1.55", "Mo -0.02 1.84 0.01", "S 1.59 0.95 1.56", "S 1.59 0.92 -1.53", "S -0.01 3.67 1.55", "S 0.00 3.66 -1.55", "Mo 1.59 4.58 0.00", "S 3.18 3.67 1.55", "S 3.18 3.66 -1.55", "Mo 0.00 -3.68 0.01", "Mo -1.60 -0.90 0.01", "S -0.03 -1.85 1.56", "S 0.00 -1.83 -1.53", "Mo 1.59 -0.92 0.01", "S 3.20 -1.85 1.56", "S 3.17 -1.83 -1.53", "S -3.19 -1.83 1.55", "S -3.17 -1.83 -1.55", "Mo -3.18 1.84 0.00", "S -1.60 0.93 1.56", "S -1.59 0.92 -1.55"], "top_of_the_path": ["Li 0.02 0.01 0.00", "Mo 4.81 -0.95 0.00", "Mo 3.19 1.84 0.00", "S 4.76 0.90 1.55", "S 4.76 0.90 -1.55", "Mo -0.01 2.17 0.00", "S 1.57 0.91 1.50", "S 1.57 0.91 -1.50", "S 0.00 3.84 1.63", "S 0.00 3.84 -1.63", "Mo 1.58 4.64 0.00", "S 3.16 3.67 1.55", "S 3.16 3.67 -1.55", "Mo 0.00 -3.69 0.00", "Mo -1.86 -1.08 0.00", "S 0.00 -1.83 1.50", "S 0.00 -1.83 -1.50", "Mo 1.87 -1.09 0.00", "S 3.32 -1.92 1.63", "S 3.32 -1.92 -1.63", "S -3.31 -1.91 1.63", "S -3.31 -1.91 -1.63", "Mo -3.19 1.85 0.00", "S -1.58 0.91 1.50", "S -1.58 0.91 -1.50"]}, "run_times": ["relaxation with r²SCAN+rVV10 in our DFT code (3 atoms): 6 s on 8 vCPUs (AMD EPYC).", "starting structures, relaxed by the learned potential PET-MAD-S 1.6 (81 atoms): 48 s on 4 vCPUs (AMD EPYC).", "r²SCAN+rVV10 relaxations in our DFT code, with searches for lower electronic states, 6 runs (81 to 82 atoms): 88 to 869 s each on 16 vCPUs (AMD EPYC).", "a search for resting places and paths, by the learned potential PET-MAD-S 1.6 (82 atoms): 352 s on 8 vCPUs (Intel Xeon).", "r²SCAN+rVV10 climbing elastic band in our DFT code, with a search for lower electronic states at its top (82 atoms): 1,409 s on 16 vCPUs (AMD EPYC).", "single points in our DFT code, with searches for lower electronic states, by r²SCAN+rVV10, rev-vdW-DF2, RPBE, 5 runs (1 to 82 atoms): 48 to 3,076 s each on 16 vCPUs (AMD EPYC, Intel Xeon 6975P-C).", "HSE06+rVV10 single point in our DFT code, started from r²SCAN+rVV10's, with searches for lower electronic states, 4 runs (1 to 82 atoms): 12 to 66 s each on one H200.", "single points in our DFT code, with searches for lower electronic states, by r²SCAN+rVV10 (81 atoms): 196 s on 16 vCPUs (AMD EPYC).", "r²SCAN+rVV10 relaxation of the solid metal in our DFT code (1 atoms): 15 s on 8 vCPUs (AMD EPYC)."]}